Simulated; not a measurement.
{"formula": "TlCdBr3", "space_group": "Pnma", "property": "lattice thermal conductivity", "of": {"temperature_K": 600}, "method": {"name": "the phonons' Boltzmann equation with three-phonon, four-phonon and isotope scattering, and wave-like tunnelling between branches, on forces from r²SCAN+rVV10", "program": "The DFT code, phono3py 4.13 and FourPhonon 1.3, with our own scripts for the force constants", "known_error": "In our tests near 300 K, some in PBEsol, crystals that were too anharmonic for this method or had imaginary modes came out at 0.3 to 4 times the measured value."}, "notes": ["An element's sites are numbered in the order in which the structure lists them.", "Wavevectors q are in the reciprocal axes of the conventional cell.", "The vibrations are calculated without spin–orbit coupling, which can shift them with such heavy atoms.", "The remaining notes are on the crystal's structure and ground state.", "Without spin–orbit coupling, the gap in r²SCAN+rVV10 of a halide of Tl or Pb is typically about 10% too narrow.", "With spin–orbit coupling a gap in r²SCAN+rVV10 is usually too narrow, so it needn't be nearer the real one than the gap without."], "caution": "Some of these results are doubtful; see the notes after them.", "structure": {"cell": {"a": 9.331, "b": 4.115, "c": 15.331}, "sites": [["Tl", "4c", 0.0666, 0.25, 0.1758], ["Cd", "4c", 0.3333, 0.25, 0.9431], ["Br", "4c", 0.2093, 0.25, 0.7856], ["Br", "4c", 0.3361, 0.25, 0.5067], ["Br", "4c", 0.4744, 0.25, 0.1056]], "relaxed_in": "r²SCAN+rVV10", "starting_structure": "a measured one from the Crystallography Open Database"}, "values": {"conductivity_W_per_m_K": null}, "ground_state": {"method": "r²SCAN+rVV10", "program": "dft", "energy_above_hull_meV_per_atom": 0, "magnetic_order": "none"}, "notes_on_the_results": {"notes": ["The conductivity isn't settled, since in displacements as large as thermal motion's at 600 K the cubic forces are 36.4% of the harmonic ones, and we trust force constants of the lattice at rest only up to 30%. The fitted force constants give no imaginary phonon.", "Its phonons' widths are on average 19.6% of their frequencies, counting none as over 100%, where we trust this perturbation theory only up to 8%. Without four-phonon scattering, whose calculated rates are unsure once they are so high, the mean width would be 12.8%. The solution itself came to 0.28 W/(m K), as a mean over directions. That and the figures below may be far off, and count as no values. In our tests, crystals that were too anharmonic mostly came out at 0.4 to 0.9 times their measured conductivities, but CuI at 4 times. The force constants were fitted to the forces in 70 randomly displaced supercells, with Born charges found by perturbation theory with r²SCAN.", "By direction, the solution came to 0.25 W/(m K) along a, 0.34 along b and 0.23 along c.", "The heat capacity is 1.40 MJ/(m³ K). In displacements as large as classical thermal motion's, the cubic forces are 36% of the harmonic ones. The strongest bonds set that figure, which says little of a loosely held atom. Over all the modes, most of which carry little heat, the phonons' widths are on average 19.6% of their frequencies, and would be 12.8% without four-phonon scattering. Four-phonon collisions make 27% of the scattering of those that carry the heat.", "Half of the heat is carried by phonons below 19 cm⁻¹, and nine tenths below 86, in a spectrum that reaches 176. Half is carried by free paths of over 4.9 nm, in modes that hold 0.52% of the heat capacity. Half is carried by phonons that are faster than 1.1 km/s, and half by those that live longer than 3.9 ps. These medians follow whichever modes still carry the heat, so more scattering can raise them.", "By frequency, in steps of 20 cm⁻¹ from zero, the shares of the heat are 51, 26, 7, 4, 3 and 3%, with 5% above 120. By branch, counted from the lowest at each wavevector, the first 6 carry 26, 16, 12, 4, 12 and 2%, and the other 54 together 27%.", "These are the 8 modes with the largest shares of the heat on this mesh of 315 wavevectors, each with its number of equivalent wavevectors, its frequency, speed and lifetime, and their joint share: branch 3 at q = (1/7, 0, 0), ×2, 11 cm⁻¹, 2.1 km/s, 15 ps, 4.1%; branch 3 at q = (0, 1/15, 0), ×2, 14 cm⁻¹, 2.5 km/s, 9.9 ps, 4.0%; branch 1 at q = (1/7, 1/15, 0), ×4, 8 cm⁻¹, 1.1 km/s, 27 ps, 3.6%; branch 1 at q = (0, 1/15, 0), ×2, 8 cm⁻¹, 1.4 km/s, 25 ps, 3.4%; branch 5 at q = (0, 1/15, 1/3), ×4, 23 cm⁻¹, 2.3 km/s, 4.3 ps, 3.3%; branch 5 at q = (1/7, 0, 1/3), ×4, 22 cm⁻¹, 2.3 km/s, 3.9 ps, 2.9%; branch 1 at q = (1/7, 1/15, 1/3), ×8, 12 cm⁻¹, 1.2 km/s, 8.1 ps, 2.7%; branch 5 at q = (0, 0, 1/3), ×2, 19 cm⁻¹, 2.0 km/s, 5.8 ps, 2.4%. The modes nearest Γ also stand for the longer waves that the mesh misses, so their shares, and those of the lowest frequencies, depend on the mesh. The four-phonon rates are sampled at random, so the lifetime and share of a mode that is scattered mostly that way can be far off.", "It would be 17% higher without four-phonon scattering, the same with one isotope of each element, and the same by relaxation times, which treat every collision as resisting the flow. Tunnelling between modes gives 60% of it, or 0.17 W/(m K), which is left out of the shares of the heat above. Our own correction for the longest sound waves, which phono3py's mesh samples poorly, gives 7% of the conductivity. In grains of 100 nm, whose walls scatter every phonon, it is 0.27 W/(m K), or 96% as much. That includes 0.17 W/(m K) of tunnelling, which was calculated again with the walls' scattering added to the modes' widths. Of the heat in those grains, tunnelling aside, half is carried below 22 cm⁻¹ and nine tenths below 93, and the lowest three branches carry 51%. With tunnelling, the conductivity within such a grain is 0.24 W/(m K) along a, 0.33 along b and 0.23 along c. Tunnelling isn't calculated again for the mean values without four-phonon scattering and with one isotope of each element, but is held at 0.17 W/(m K).", "By the fitted force constants, the lowest optical mode at Γ is 21 cm⁻¹, moving the atoms mostly along a, with 84% of its kinetic energy on Tl and 14% on Br (12% on Br1); and the lowest mode of the waves that double the cell, at q = (0, 0, 1/2), is 14 cm⁻¹, moving the atoms mostly along a, with 47% of its kinetic energy on Tl, 36% on Br (13% on Br1 and 12% on Br2) and 17% on Cd. Under 40 cm⁻¹ the fit can be off by tens of cm⁻¹, and can hide a weak instability. A mode can be low because its atoms are heavy, so these shares needn't show which atom is held most loosely.", "At 600 K its phonons are strongly damped. Heat then also shifts their frequencies, which is left out, and can change the value by a third or more.", "A separate calculation of its harmonic spectrum, by frozen waves, found no imaginary mode at its own wavevectors."]}, "run_times": {"this_property": ["Drawing of randomly displaced supercells: 2 s on 4 vCPUs (AMD EPYC).", "r²SCAN+rVV10 single point, 74 runs: from 6 s (60 atoms, 2 k-points) to 28 s (100 atoms, 4 k-points) on 16 vCPUs, summing to 18 min.", "r²SCAN DFPT permittivity and Born charges with their ground state (20 atoms, 16 k-points, further k-points of its own for the field's response): 24 s on 16 vCPUs (AMD EPYC).", "phono3py and FourPhonon, phonon Boltzmann transport with three-phonon scattering and randomly sampled four-phonon processes, after a fit of force constants to given forces (20 atoms, 315 three-phonon q-points): 3.4 min on 16 vCPUs (AMD EPYC).", "Together these used 5.9 vCPU-hours."]}}